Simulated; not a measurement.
{"formula": "K3MnSc2S6", "space_group": "C2/m", "property": "effective masses", "method": {"name": "r²SCAN without spin–orbit coupling or phonons, as the bare bands' conductivity masses, averaged over each edge's carriers at 300 K", "program": "The DFT code and BoltzTraP2 26.3.1"}, "notes": ["A carrier's mass is the harmonic mean over directions.", "The distance to the next band is the least at one k-point, among the states within 0.1 eV of the edge.", "The masses are averaged over magnetic domains.", "The moments are held in their order, which a real crystal may have lost at 300 K. Another order, even of nearly the same energy, can halve or double a heavy mass.", "Values are capped at 50 mₑ. A heavier mass is only rough, and the interpolation's noise can make it far too light.", "The remaining notes are on the crystal's structure and ground state.", "r²SCAN can choose the wrong magnetic order, or give one to a crystal that really has none."], "caution": "Some of these results are doubtful; see the notes after them.", "values": {"electron_mass_mₑ": 29, "electron_masses_by_direction_mₑ": {"along a": 14, "along b": 38, "normal to the ab plane": "over 50"}, "electron_density_of_states_mass_mₑ": 13, "effective_density_of_conduction_states_at_300_K_per_cm3": 1.2e+21, "distance_to_the_next_conduction_band_of_its_spin_eV": 1.15, "hole_mass_mₑ": 8.2, "hole_masses_by_direction_mₑ": {"along a": 3.4, "along b": 16, "normal to the ab plane": "over 50"}, "hole_density_of_states_mass_mₑ": 10, "effective_density_of_valence_states_at_300_K_per_cm3": 8.2e+20, "distance_to_the_next_valence_band_of_its_spin_eV": 0.25}, "structure": {"cell": {"a": 6.693, "b": 11.152, "c": 7.604, "beta": 107.93}, "sites": [["K", "2a", 0, 0, 0], ["K", "4g", 0, 0.3292, 0], ["Mn", "2d", 0, 0.5, 0.5], ["Sc", "4h", 0, 0.1628, 0.5], ["S", "4i", 0.2258, 0, 0.7029], ["S", "8j", 0.2176, 0.3414, 0.6837]], "relaxed_in": "r²SCAN", "starting_structure": "a calculated one from the Alexandria database"}, "ground_state": {"method": "r²SCAN", "program": "dft", "energy_above_hull_meV_per_atom": 40, "magnetic_order": "antiferromagnetic", "kind_of_order_is_decided_in_this_method": false}, "notes_on_the_results": {"notes": ["Electrons: 14.0 mₑ along a, 38.3 along b and 180 normal to the ab plane, with a harmonic mean of 29.1. Their density-of-states mass, with all bands and valleys, is 12.9 mₑ. At the edge's own wavevector, the next band of its spin lies 1.29 eV higher. Among the states within 0.1 eV of the edge, that vertical distance falls to about 1.15 eV.", "Holes: 3.43 mₑ along a, 16.5 along b and 83 normal to the ab plane, with a harmonic mean of 8.24. Their density-of-states mass, with all bands and valleys, is 10.3 mₑ. At the edge's own wavevector, the next band of its spin lies 0.65 eV lower. Among the states within 0.1 eV of the edge, that vertical distance falls to about 0.25 eV.", "The gap of these bands, 0.70 eV, is well under HSE06's, 1.41, but HSE06 can overstate the gaps of such compounds, so either may be the nearer.", "The magnetic cell is twice as large as the crystal's primitive cell. That folds the bands, so the next band can be the same one, brought from another wavevector.", "The remaining notes are on the crystal's structure and ground state.", "The magnetic order is undecided, since the lowest states are too close to rank with confidence.", "The gap depends on the order: in r²SCAN and on the same k-points, another state, with a net moment of 4.0 μB per formula unit, has a gap that is 0.09 eV narrower.", "Without a U, the gap in r²SCAN of a compound with moments on an open d shell can be several times too narrow."], "on_the_method": {"known_error": "We have no test on magnets or on bands as narrow as its electrons' and holes', whose masses depend strongly on the functional, and whose real carriers often hop as small polarons."}}, "run_times": {"this_property": ["r²SCAN single point with band energies, 6 runs (24 atoms, 90 k-points, spin-polarised): from 39 s (bands at 2 k-points) to 2.9 min (bands at 286 k-points) on 16 vCPUs (Intel Xeon), summing to 12 min.", "BoltzTraP2, band interpolation and Boltzmann transport (24 atoms, 8 bands, 475 irreducible k-points): 7 s on 4 vCPUs (AMD EPYC).", "Together these used 3.2 vCPU-hours."]}}